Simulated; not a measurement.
{"material": "Ni(111) on CaO(001) (rock salt structure)", "family": "metal films on oxides and halides", "design": {"metal": "Ni(111)", "substrate": "CaO(001)"}, "interface": "Ni(111) on CaO(001) (rock salt structure)", "metal_structure": "fcc", "model": "A clean film on a clean face, at 0 K. It is strained to a common cell with at least six of its atoms to a layer, and never to a smaller one or a multiple of that, even where the two lattices match, so it usually meets the face at many different sites. The work of adhesion is the work to part them, or twice the metal's surface energy if that is less. The contact angle follows from it by the Young–Dupré equation.", "method": "r²SCAN+rVV10 with PAW at 450 eV, in the DFT code. The learned potential PET-MAD searched for the face's reconstruction and the film's placing, and DFT relaxed the lowest that it found, with the ceramic's lower half held and the film's outer layers rigid. There is no dipole correction. Each material's crystal and surface energy, and an insulator's band edges, were calculated once beforehand, and aren't among this design's timed runs.", "check_against_measurements": {"summary": "The work of adhesion was compared with published wetting, mostly read at second hand (Harding 1970, Ogino 1973, Li 1992, Gladkikh 2015, and others). Nearly all is of liquid drops, whose works were divided by 0.78, the median ratio of the liquids' measured tensions to the calculated surface energies. On 46 pairs, changes were 0.73 J/m² off, against 0.84 for predicting none, but changes of substrate alone were no better than predicting none, and Fe, Co and Ni on silica came out about 1 J/m² too low. So the least change is supported only for a change of metal. A single contact angle, fitted to all pairs, does better, at 0.60. Pairs that reacted in the laboratory were left out, though some are allowed here, such as Ti on MgO. The angle was not scored, and the height and the barrier are unchecked. Three pairs that were found later, on Y₂O₃ and BaTiO₃, were missed by 0.4 to 0.6 J/m², and leave those figures nearly as they are. Only 16 of the listed crystals were compared, so the rest are unchecked, as are films of Sb, Bi and compounds.", "properties": {"work of adhesion": {"bar": "missed, with an error in a change of 0.73 J/m² where at most 0.45 was allowed, and 73% of signs right where 80% were needed", "least_change_taken_as_resolved": "0.8 J/m²"}}, "failed": {"a work of adhesion's change between two substrates": "an error in a change of 0.68 J/m², against a bar of 0.45 and 0.60 for predicting no change"}}, "warnings": ["The pair was screened for reactions by a potential with no spin, which can miss this metal's."], "work_of_adhesion_J_per_m2": 0.99, "work_to_part_J_per_m2": 0.99, "work_to_part_before_sides_relax_J_per_m2": 1.43, "work_to_part_by_PET_MAD_J_per_m2": 0.76, "given_back_as_sides_relax_J_per_m2": {"film": 0.34, "ceramic": 0.09}, "contact_angle_degrees": 127, "metal_surface_energy_J_per_m2": 2.47, "ceramic_surface_energy_mean_of_both_faces_J_per_m2": 0.93, "first_layer_above_highest_ceramic_atom_angstrom": 2.45, "first_layer_to_nearest_ceramic_atom": {"Ni–Ca": {"least_angstrom": 2.74, "mean_angstrom": 2.98, "film_atoms": 15, "film_atoms_near_the_least": 13, "near_means_within_angstrom": 0.35}, "Ni–O": {"least_angstrom": 2.08, "mean_angstrom": 2.95, "film_atoms": 15, "film_atoms_near_the_least": 3, "near_means_within_angstrom": 0.35}}, "in_the_top_angstrom_of_a_cell_of_the_bare_face": "1 Ca and 1 O", "area_angstrom2": 80.0, "film_principal_strains": [0.0319, -0.0071], "angle_as_laid_between_film_shortest_in_plane_bond_and_face_shortest_repeat_degrees": 5.2, "k_mesh": [4, 3, 1], "electron_barrier_with_HSE06_edges_eV": 2.82, "ceramic_HSE06_gap_on_its_mesh_eV": 5.31, "barrier_range_over_the_middle_atoms_eV": 0.41, "barrier_definition": "The bulk's HSE06 conduction edge, lined up on the electrostatic potential at the slab's middle atoms, less the slab's r²SCAN+rVV10 Fermi level. The range is the span of those atoms' line-ups. That span is between single sites of a thin, relaxed slab, and isn't the mean's error. In 173 test designs the innermost atoms alone moved the mean by at most about 0.25 eV.", "bulk_HSE06_and_r2SCAN_edges_seconds_on_16_CPUs": 8, "structure_relaxed_by_PET_MAD": {"cell_angstrom": [[3.38, 6.76, 0.0], [-10.139, 3.38, 0.0], [0.0, 0.0, 26.743]], "elements": ["Ca", "Ca", "Ca", "Ca", "Ca", "Ca", "Ca", "O", "O", "O", "O", "O", "O", "O", "Ca", "Ca", "Ca", "Ca", "Ca", "Ca", "Ca", "O", "O", "O", "O", "O", "O", "O", "Ca", "Ca", "Ca", "Ca", "Ca", "Ca", "Ca", "O", "O", "O", "O", "O", "O", "O", "Ca", "Ca", "Ca", "Ca", "Ca", "Ca", "Ca", "O", "O", "O", "O", "O", "O", "O", "Ni", "Ni", "Ni", "Ni", "Ni", "Ni", "Ni", "Ni", "Ni", "Ni", "Ni", "Ni", "Ni", "Ni", "Ni", "Ni", "Ni", "Ni", "Ni", "Ni", "Ni", "Ni", "Ni", "Ni", "Ni", "Ni", "Ni", "Ni", "Ni", "Ni", "Ni", "Ni", "Ni", "Ni", "Ni", "Ni", "Ni", "Ni", "Ni", "Ni", "Ni", "Ni", "Ni", "Ni", "Ni", "Ni", "Ni", "Ni", "Ni", "Ni", "Ni", "Ni", "Ni", "Ni", "Ni", "Ni", "Ni", "Ni", "Ni", "Ni"], "positions_angstrom": [[-5.07, 5.069, 5.5], [-5.07, 8.449, 5.5], [-1.69, 5.069, 5.5], [-1.69, 8.449, 5.5], [-8.45, 5.069, 5.5], [1.69, 5.069, 5.5], [-1.69, 1.689, 5.5], [-6.76, 6.759, 5.522], [-6.76, 10.139, 5.522], [-3.38, 6.759, 5.522], [-6.76, 3.379, 5.522], [0.0, 3.379, 5.522], [0.0, 6.759, 5.522], [-3.38, 3.379, 5.522], [-6.76, 3.38, 7.859], [-6.76, 6.76, 7.859], [-3.38, 3.38, 7.859], [-3.38, 6.76, 7.859], [0.0, 0.0, 7.859], [0.0, 3.38, 7.859], [0.0, 6.76, 7.859], [-5.07, 5.07, 7.859], [-5.07, 8.45, 7.859], [-1.69, 5.07, 7.859], [-5.07, 1.69, 7.859], [-8.45, 5.07, 7.859], [1.69, 5.07, 7.859], [-1.69, 1.69, 7.859], [-5.07, 5.085, 10.252], [-5.072, 8.45, 10.263], [-1.682, 5.075, 10.291], [-5.073, 1.703, 10.269], [-8.448, 5.065, 10.241], [1.684, 5.067, 10.281], [-1.692, 1.684, 10.258], [-6.787, 6.785, 10.267], [3.349, 6.737, 10.267], [-3.322, 6.77, 10.307], [-6.734, 3.364, 10.253], [-0.002, 3.416, 10.278], [-0.031, 6.751, 10.324], [-3.377, 3.387, 10.275], [-6.798, 3.434, 12.672], [-6.732, 6.729, 12.701], [-3.375, 3.423, 12.666], [-3.454, 6.785, 12.75], [-10.106, 3.384, 12.693], [0.01, 3.268, 12.68], [0.029, 6.827, 12.752], [-5.051, 5.098, 12.511], [-5.07, 8.458, 12.541], [-1.636, 5.043, 12.879], [-5.062, 1.78, 12.904], [-8.451, 5.05, 12.505], [1.626, 5.052, 12.889], [-1.709, 1.687, 12.522], [-0.218, 6.907, 15.46], [0.912, 9.2, 15.287], [-1.612, 8.843, 14.864], [-4.074, 8.774, 15.314], [1.955, 11.546, 14.831], [-0.48, 11.246, 15.346], [-2.903, 11.03, 15.39], [-5.38, 10.862, 15.337], [2.266, 7.232, 15.377], [0.655, 13.475, 15.445], [-1.815, 13.281, 15.399], [-4.3, 13.053, 15.396], [3.356, 9.465, 15.406], [-3.1, 15.334, 15.357], [4.678, 11.747, 14.839], [1.119, 6.397, 17.29], [2.208, 8.67, 17.314], [-0.26, 8.459, 17.243], [-2.697, 8.245, 17.236], [3.375, 11.006, 17.132], [0.932, 10.711, 17.185], [-1.588, 10.428, 17.266], [-4.087, 10.234, 17.288], [-6.549, 10.024, 17.289], [1.986, 12.923, 17.32], [-0.492, 12.692, 17.328], [-2.971, 12.485, 17.319], [-5.458, 12.284, 17.324], [-1.818, 14.738, 17.302], [-4.327, 14.539, 17.244], [2.418, 5.821, 19.242], [3.545, 8.074, 19.242], [1.066, 7.849, 19.242], [-1.412, 7.623, 19.242], [4.672, 10.327, 19.242], [2.193, 10.102, 19.242], [-0.285, 9.876, 19.242], [-2.764, 9.651, 19.242], [-5.242, 9.426, 19.242], [3.32, 12.355, 19.242], [0.841, 12.13, 19.242], [-1.637, 11.904, 19.242], [-4.116, 11.679, 19.242], [-0.511, 14.158, 19.242], [-2.989, 13.932, 19.242], [-0.135, 7.022, 21.243], [0.991, 9.276, 21.243], [-1.487, 9.05, 21.243], [-3.966, 8.825, 21.243], [2.118, 11.529, 21.243], [-0.36, 11.304, 21.243], [-2.839, 11.078, 21.243], [-5.318, 10.853, 21.243], [2.343, 7.248, 21.243], [0.766, 13.557, 21.243], [-1.712, 13.331, 21.243], [-4.191, 13.106, 21.243], [3.47, 9.501, 21.243], [-3.064, 15.359, 21.243], [4.596, 11.754, 21.243]]}, "structure_relaxed_by_DFT": {"cell_angstrom": [[3.38, 6.76, 0.0], [-10.139, 3.38, 0.0], [0.0, 0.0, 26.743]], "elements": ["Ca", "Ca", "Ca", "Ca", "Ca", "Ca", "Ca", "O", "O", "O", "O", "O", "O", "O", "Ca", "Ca", "Ca", "Ca", "Ca", "Ca", "Ca", "O", "O", "O", "O", "O", "O", "O", "Ca", "Ca", "Ca", "Ca", "Ca", "Ca", "Ca", "O", "O", "O", "O", "O", "O", "O", "Ca", "Ca", "Ca", "Ca", "Ca", "Ca", "Ca", "O", "O", "O", "O", "O", "O", "O", "Ni", "Ni", "Ni", "Ni", "Ni", "Ni", "Ni", "Ni", "Ni", "Ni", "Ni", "Ni", "Ni", "Ni", "Ni", "Ni", "Ni", "Ni", "Ni", "Ni", "Ni", "Ni", "Ni", "Ni", "Ni", "Ni", "Ni", "Ni", "Ni", "Ni", "Ni", "Ni", "Ni", "Ni", "Ni", "Ni", "Ni", "Ni", "Ni", "Ni", "Ni", "Ni", "Ni", "Ni", "Ni", "Ni", "Ni", "Ni", "Ni", "Ni", "Ni", "Ni", "Ni", "Ni", "Ni", "Ni", "Ni", "Ni", "Ni", "Ni"], "positions_angstrom": [[-5.07, 5.069, 5.5], [-5.07, 8.449, 5.5], [-1.69, 5.069, 5.5], [-1.69, 8.449, 5.5], [-8.45, 5.069, 5.5], [1.69, 5.069, 5.5], [-1.69, 1.689, 5.5], [-6.76, 6.759, 5.522], [-6.76, 10.139, 5.522], [-3.38, 6.759, 5.522], [-6.76, 3.379, 5.522], [0.0, 3.379, 5.522], [0.0, 6.759, 5.522], [-3.38, 3.379, 5.522], [-6.76, 3.38, 7.859], [-6.76, 6.76, 7.859], [-3.38, 3.38, 7.859], [-3.38, 6.76, 7.859], [0.0, 0.0, 7.859], [0.0, 3.38, 7.859], [0.0, 6.76, 7.859], [-5.07, 5.07, 7.859], [-5.07, 8.45, 7.859], [-1.69, 5.07, 7.859], [-5.07, 1.69, 7.859], [-8.45, 5.07, 7.859], [1.69, 5.07, 7.859], [-1.69, 1.69, 7.859], [-5.066, 5.085, 10.234], [-5.068, 8.45, 10.249], [-1.682, 5.074, 10.27], [-5.071, 1.703, 10.264], [-8.447, 5.064, 10.226], [1.683, 5.067, 10.268], [-1.692, 1.685, 10.238], [-6.776, 6.779, 10.267], [3.359, 6.74, 10.263], [-3.339, 6.77, 10.293], [-6.743, 3.372, 10.249], [-0.001, 3.397, 10.264], [-0.019, 6.754, 10.301], [-3.374, 3.388, 10.262], [-6.778, 3.431, 12.622], [-6.742, 6.736, 12.655], [-3.372, 3.415, 12.615], [-3.418, 6.78, 12.692], [-10.125, 3.382, 12.641], [0.01, 3.292, 12.628], [0.014, 6.805, 12.687], [-5.049, 5.101, 12.511], [-5.06, 8.461, 12.562], [-1.641, 5.039, 12.779], [-5.059, 1.772, 12.789], [-8.454, 5.041, 12.511], [1.634, 5.05, 12.793], [-1.71, 1.686, 12.529], [-0.214, 6.93, 15.418], [0.934, 9.202, 15.259], [-1.597, 8.873, 14.869], [-4.079, 8.764, 15.262], [1.983, 11.54, 14.832], [-0.469, 11.255, 15.312], [-2.898, 11.026, 15.361], [-5.37, 10.866, 15.3], [2.279, 7.23, 15.352], [0.669, 13.478, 15.418], [-1.801, 13.266, 15.379], [-4.277, 13.058, 15.378], [3.381, 9.493, 15.378], [-3.101, 15.33, 15.33], [4.639, 11.751, 14.862], [1.106, 6.384, 17.278], [2.231, 8.67, 17.308], [-0.246, 8.443, 17.238], [-2.699, 8.227, 17.223], [3.367, 10.964, 17.169], [0.903, 10.688, 17.179], [-1.593, 10.419, 17.26], [-4.079, 10.224, 17.267], [-6.558, 10.013, 17.268], [1.999, 12.911, 17.299], [-0.477, 12.691, 17.32], [-2.964, 12.476, 17.315], [-5.449, 12.274, 17.314], [-1.817, 14.729, 17.296], [-4.318, 14.524, 17.242], [2.41, 5.81, 19.248], [3.537, 8.064, 19.248], [1.058, 7.838, 19.248], [-1.42, 7.613, 19.248], [4.663, 10.317, 19.248], [2.185, 10.092, 19.248], [-0.294, 9.866, 19.248], [-2.772, 9.641, 19.248], [-5.251, 9.416, 19.248], [3.311, 12.345, 19.248], [0.833, 12.12, 19.248], [-1.646, 11.894, 19.248], [-4.124, 11.669, 19.248], [-0.519, 14.147, 19.248], [-2.998, 13.922, 19.248], [-0.144, 7.012, 21.249], [0.983, 9.265, 21.249], [-1.495, 9.04, 21.249], [-3.974, 8.815, 21.249], [2.11, 11.519, 21.249], [-0.369, 11.293, 21.249], [-2.847, 11.068, 21.249], [-5.326, 10.843, 21.249], [2.335, 7.238, 21.249], [0.758, 13.546, 21.249], [-1.721, 13.321, 21.249], [-4.199, 13.096, 21.249], [3.462, 9.491, 21.249], [-3.073, 15.349, 21.249], [4.588, 11.744, 21.249]]}, "run_times": ["search of a film's placings with PET-MAD (116 atoms): 92 s on 16 vCPUs (AMD EPYC).", "r²SCAN+rVV10 relaxation of a slab (116 atoms): 474 s on 60 vCPUs (AMD EPYC).", "r²SCAN+rVV10 relaxation of a slab, 4 runs (56 to 60 atoms): 46 to 1,496 s each on 16 vCPUs (AMD EPYC, Intel Xeon).", "r²SCAN+rVV10 levels of a slab (116 atoms): 158 s on 60 vCPUs (AMD EPYC)."]}